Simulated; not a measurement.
{"formula": "Sr3Fe3NbSi2O14", "space_group": "P321", "property": "effective masses", "method": {"name": "r²SCAN+U without spin–orbit coupling or phonons, as the bare bands' conductivity masses, averaged over each edge's carriers at 300 K", "program": "The DFT code and BoltzTraP2 26.3.1"}, "notes": ["A carrier's mass is the harmonic mean over directions.", "The distance to the next band is the least at one k-point, among the states within 0.1 eV of the edge.", "The masses are averaged over magnetic domains.", "A density-of-states mass is that of one band with both spins which would hold as many carriers.", "The moments are held in their order, which a real crystal may have lost at 300 K. Another order, even of nearly the same energy, can halve or double a heavy mass.", "These masses can depend strongly on the U, and with the same U two codes differed by a quarter in one of our tests. Real carriers in such a crystal may hop as small polarons, which are left out.", "The remaining notes are on the crystal's structure and ground state.", "In our tests on oxides, the gap in r²SCAN with a U missed measured ones by 0.5 eV on average, and was about as often too wide as too narrow.", "r²SCAN+U can choose the wrong magnetic order, or give one to a crystal that really has none."], "caution": "Some of these results are doubtful; see the notes after them.", "structure": {"cell": {"a": 8.321, "c": 5.141}, "sites": [["Sr", "3e", 0.4302, 0, 0], ["Fe", "3f", 0.752, 0, 0.5], ["Nb", "1a", 0, 0, 0], ["Si", "2d", "1/3", "2/3", 0.4606], ["O", "2d", "1/3", "2/3", 0.7718], ["O", "6g", 0.0841, 0.2187, 0.7688], ["O", "6g", 0.1669, 0.6923, 0.3289]], "relaxed_in": "r²SCAN+U (U = 2.5 eV on Fe)", "starting_structure": "a calculated one from the Materials Cloud three-dimensional crystals database, as copied in the data set Massive Atomic Diversity"}, "values": {"electron_mass_mₑ": 14, "electron_masses_by_direction_mₑ": {"in the ab plane": 23, "along c": 7.8}, "electron_density_of_states_mass_mₑ": 6.9, "effective_density_of_conduction_states_at_300_K_per_cm3": 4.5e+20, "conduction_bottom_at": "M", "distance_to_the_next_conduction_band_of_its_spin_eV": 0.0, "distance_to_the_conduction_bottom_of_the_other_spin_eV": 0.12, "hole_mass_mₑ": 5.4, "hole_masses_by_direction_mₑ": {"in the ab plane": 7.0, "along c": 3.7}, "hole_density_of_states_mass_mₑ": 2.8, "effective_density_of_valence_states_at_300_K_per_cm3": 1.2e+20, "valence_top_at": "L", "distance_to_the_next_valence_band_of_its_spin_eV": 0.06, "distance_to_the_valence_top_of_the_other_spin_eV": 0.27}, "ground_state": {"method": "r²SCAN+U", "program": "dft", "energy_above_hull_meV_per_atom": 13, "magnetic_order": "ferrimagnetic", "kind_of_order_is_decided_in_this_method": false}, "notes_on_the_results": {"notes": ["The remaining notes are on the crystal's structure and ground state.", "The magnetic order is undecided, since most of the net moment is that of Fe spins, alone or in chains or layers, on which the other spins' couplings largely cancel, and no order was obtained that differs only in that these alternate.", "A non-collinear magnetic order, of which none was calculated, is likely to be lower."], "on_the_method": {"known_error": "We have no test on magnets or on bands as narrow as its electrons' and holes', whose masses depend strongly on the functional and the U, and whose real carriers often hop as small polarons."}}, "run_times": {"this_property": ["r²SCAN+U single point with band energies, 4 runs (23 atoms, 200 k-points, spin-polarised): from 72 s (bands at 54 k-points) to 5.7 min (bands at 295 k-points) on 16 vCPUs, summing to 13 min.", "BoltzTraP2, band interpolation and Boltzmann transport (23 atoms, 17 bands, 309 irreducible k-points): 7 s on 4 vCPUs (AMD EPYC).", "Together these used 3.5 vCPU-hours."]}}